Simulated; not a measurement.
{"formula": "BaDy2CuO5", "space_group": "Pnma", "property": "a calculation that gave no result", "of": "the electronic and static permittivities, Born charges and optical vibrations at Γ", "method": {"name": "the dielectric response, starting from the crystal as relaxed in r²SCAN", "program": "our DFT code", "in_general": "Perturbation theory gives the electronic permittivity and, except in most magnets, the Born charges. Where it can't take the ground state's functional, another stands in. Harmonic vibrations give the ions' part. Against measurements, r²SCAN's electronic permittivity was typically 5% off (HSE06's 2%), at worst 31% high or 66% low, and the top frequency 3%. Across 120 crystals, r²SCAN's static permittivity was typically 4% off below 20, and 21% above. Our DFT code gives the electrons' response and force constants. A repeat uses VASP. Our own scripts take slopes where runs give only forces or Berry phases, impose symmetry and sum rules, find the modes, and apply Gonze and Lee's formulas.", "caveats": ["Our PAW files hold the 4f electrons of Dy in the core, as those of a trivalent ion, so its 4f moments and levels are left out unless a method treats that shell by name."]}, "notes": ["Its times may leave out other runs that it had begun."], "structure": {"cell": {"a": 12.147, "b": 5.655, "c": 7.139}, "sites": [["Ba", "4c", 0.0949, 0.25, 0.0691], ["Dy", "4c", 0.2121, 0.25, 0.6148], ["Dy", "4c", 0.4257, 0.25, 0.8969], ["Cu", "4c", 0.3392, 0.25, 0.2837], ["O", "4c", 0.3998, 0.25, 0.5813], ["O", "8d", 0.0676, 0.5071, 0.6645], ["O", "8d", 0.2277, 0.0048, 0.3549]], "relaxed_in": "r²SCAN", "starting_structure": "a measured one from the Crystallography Open Database"}, "notes_on_the_results": {"notes": ["It was stopped before it finished."]}, "run_times": {"this_calculation": ["Our DFT code, r²SCAN finite-difference Γ-point phonons with their ground state, unfinished (72 atoms, 16 k-points, spin-polarised): 5.5 h on 16 vCPUs (Intel Xeon)."]}}